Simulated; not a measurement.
{"film": "amorphous HfAl₂O₅", "guest": "Sr", "charge": "+2", "method": "Plane-wave PAW DFT in our DFT code, at Γ, in fixed periodic cells with one added atom of the guest. Many starts were proposed by a learned potential, and r²SCAN found every structure here, with a cutoff of 330 eV, coarse grids and a held total spin. Energies are single points at those structures, with a free spin and the program's search for lower electronic states, in r²SCAN, r²SCAN+rVV10 and PBEsol at 570 eV, and in HSE06 and DD-PBE0 at 510 eV. (The cutoffs are smooth, and the program's warnings quote their upper ends, 10% higher.) Another method may prefer another site, spin or path than r²SCAN's. DD-PBE0 is PBE0 with 1/ε∞ of exact exchange, here 0.3. A full shell with a wide gap was tested for a magnetic state only in r²SCAN. There is no spin–orbit coupling, and no thermal or zero-point term. A cell's highest filled and lowest empty Kohn–Sham levels are given where they lie at the guest, shifted for its images, which can put them outside the gap.", "cells": "The film is modelled by 6 periodic cells, with no surface, which were chosen from 8 for a low energy and a wide gap. First the learned potential PET-MAD-S 1.6 quenched them from the melt at a median rate of about 70 K/ps, with springs to keep hot anions from pairing. r²SCAN, in an earlier build of our DFT code, then aged each by keeping whichever of over 100 local disturbances lowered it, and r²SCAN+rVV10 relaxed it to zero stress. This record uses 2 of them.", "check_against_measurements": "This film and charge haven't been checked. In the method's main check, which it missed, singly charged ions' barriers in SiO₂ and As₂Se₃ were about a quarter too low. Six looser comparisons were from 56% too low to 31% too high, and four disputed or doubtful measurements were missed by factors of 2 to 9.", "known_errors": "Cells' barriers scatter by a median 21% of their mean. A missed chain leaves a barrier too high, and a missed site too low. Searched twice as hard from another seed, 11 barriers under 2.8 eV moved by a mean of 7% (37% at worst). Higher ones are usually too high: 11 moved by a mean of 12% (39% at worst), mostly downwards. The RPA, at r²SCAN's structures, differed from 113 full shells' barriers by a mean of 4%, and VASP's r²SCAN from 14 barriers by 1%. In cells four times as large, 9 barriers at charge +1 moved by a mean of 1.4%, and 3 other saddles weren't found again. Real films have rarer and deeper traps, and other defects, than a few small cells do.", "film_alone": {"atoms_in_a_cell": {"Al": 28, "Hf": 14, "O": 70}, "density_g_per_cm3": 5.83, "r²SCAN_permittivity_at_Γ_as_a_median_of_three_cells": {"static": 13.56, "optical": 3.38}, "gap_at_Γ_eV": {"r²SCAN": 4.77, "r²SCAN+rVV10": 4.72, "PBEsol": 4.12, "HSE06": 5.89, "DD-PBE0": 7.15}}, "definitions": "A cell's barrier is the highest top on the lowest chain of hops found that takes the guest from its lowest site to a site at least 10 Å away, and counts from the lowest site. The search, in r²SCAN, pulled the guest from the low sites in many directions, ran elastic bands between some of them, converged the saddles that mattered, and relaxed to both sides of each. The other methods were run only at the first site and r²SCAN's one or two highest tops, so they can miss their own highest. It's that atom's own barrier, with no field and no other defect. The charge is the whole cell's, and the barrier has no correction for its images. The film's strain energy is that of its atoms as they stand, with the guest taken away, over the untouched film. Its lasting change compares the last site with the first, each emptied and relaxed. Two of the film's atoms count as bonded up to 0.33 Å over their covalent radii's sum, unless both are Si, Ge, B or P and they share two or more N, O or C neighbours. A bond is listed as broken or made only if their distance also changes by over 0.5 Å, and a metal's contacts with metals, Si or Ge aren't listed.", "this_charge's_mean_energy_over_the_stablest_at_mid-gap_eV": {"r²SCAN": 0.0, "HSE06": 0.0}, "methods_spread_percent_of_r²SCAN's": 7, "methods_agree_on_the_cells'_order": true, "rates": {"about": "log₁₀ of the rate a second of such a move, from each method's mean barrier, with an assumed prefactor of 10¹³ a second, no field, and the film and the charge unchanged. An error of 0.2 eV is 1.5 powers of ten at 400 °C.", "100 °C": {"r²SCAN": -40.2, "r²SCAN+rVV10": -40.5, "PBEsol": -37.0, "HSE06": -38.5, "DD-PBE0": -38.3, "r²SCAN's_slowest_and_fastest_cells": [-43.2, -37.3]}, "400 °C": {"r²SCAN": -16.5, "r²SCAN+rVV10": -16.6, "PBEsol": -14.7, "HSE06": -15.5, "DD-PBE0": -15.5, "r²SCAN's_slowest_and_fastest_cells": [-18.2, -14.9]}}, "by_cell": {"cell 1": {"search": "6 paths that a learned potential proposed, 475 pulls and 25 bands met 117 sites and 51 converged saddles, in 15,388 force calls, of which the last 5,201 gained little or nothing.", "r²SCAN": {"lowest_site": {"film's_bonds_changed": {"broken": {"Al–O": 9, "Hf–O": 4}, "made": {"Al–O": 5, "Hf–O": 4}}, "neighbours_Å": "O 2.31, O 2.40, O 2.43, O 2.52, O 2.53, O 2.55, O 2.80, O 3.03, O 3.11", "guest's_Bader_charge_e": 1.61, "cell's_moment_μB": 0, "film's_strain_energy_eV": 0.98, "atoms_within_3.6_Å_of_the_guest_xyz": "O 1.59 0.18 -1.67; O -1.46 0.02 1.90; O -2.20 -0.85 -0.60; O 1.87 -1.39 0.95; O -1.74 1.81 0.34; O 2.19 1.25 0.40; O -0.15 -2.79 -0.17; Al 2.92 -0.27 -0.41; Al -2.89 0.37 0.75; O 0.16 2.63 -1.51; Al 1.87 2.02 -1.34; Al -1.26 1.92 2.10; O 0.50 2.22 2.13; Al 0.78 -2.80 1.30; Al -1.57 2.49 -1.26; Al -1.93 -2.59 -0.43; O -2.19 1.21 -2.33; Al 1.43 -0.74 -3.14; Al -1.16 -1.12 3.19"}, "highest_top": {"distance_from_the_lowest_site_Å": 6.5, "film's_bonds_changed_since_then": {"broken": {"Al–O": 5, "Hf–O": 3}, "made": {"Al–O": 5, "Hf–O": 2}}, "neighbours_Å": "O 2.23, O 2.40, O 2.45, O 2.54, O 2.54, O 2.61, O 2.69, Al 2.78, Hf 2.91, O 3.02", "guest's_Bader_charge_e": 1.55, "cell's_moment_μB": 0, "film's_strain_energy_eV": 3.03, "atoms_within_3.6_Å_of_the_guest_xyz": "O -0.14 -0.55 2.16; O 0.61 1.54 -1.74; O 1.69 1.52 0.91; O -2.31 0.23 -1.03; O -0.61 -1.77 -1.72; O 1.98 -1.69 -0.20; O -0.93 2.51 -0.25; Al -1.34 1.58 -1.85; Al 0.97 2.62 -0.38; Hf 0.43 -2.87 -0.26; Al 1.41 0.46 2.62; O -1.51 -2.59 0.40; Al -1.85 -1.70 1.86; Al -2.31 -1.41 -1.70; O -2.92 -0.39 1.53; O -0.78 0.37 -3.22; Al 1.22 0.72 -3.14"}, "hops": [{"top_eV": 2.17, "neighbours_at_the_top_Å": "O 2.25, O 2.29, O 2.30, O 2.32, O 2.89, O 3.09", "next_site_eV": 0.58, "neighbours_there_Å": "O 2.29, O 2.50, O 2.50, O 2.50, O 2.54, O 2.65, O 2.75, O 2.77, O 3.08, O 3.16", "guest_moves_Å": 3.0, "film's_largest_move_Å": 1.1}, {"top_eV": 2.93, "neighbours_at_the_top_Å": "O 2.28, O 2.30, O 2.32, O 2.37, O 2.87, O 2.94, O 3.15", "next_site_eV": 1.38, "neighbours_there_Å": "O 2.21, O 2.38, O 2.39, O 2.51, O 2.59, O 2.72, O 3.07, O 3.12, O 3.14", "guest_moves_Å": 3.6, "film's_largest_move_Å": 1.0, "lesser_sites_passed": 4}, {"neighbours_at_the_top_Å": "O 2.23, O 2.40, O 2.45, O 2.54, O 2.54, O 2.61, O 2.69, Al 2.78, Hf 2.91, O 3.02", "next_site_eV": 3.25, "neighbours_there_Å": "O 2.23, O 2.37, O 2.38, O 2.43, O 2.58, O 2.71, O 2.94, O 2.99", "guest_moves_Å": 3.9, "film's_largest_move_Å": 1.6, "lesser_sites_passed": 2}, {"top_eV": 3.53, "neighbours_at_the_top_Å": "O 2.24, O 2.33, O 2.42, O 2.47, O 2.52, O 2.74, O 2.94, O 2.96", "next_site_eV": 1.52, "neighbours_there_Å": "O 2.36, O 2.38, O 2.47, O 2.56, O 2.75, O 2.77, O 2.77, O 3.09", "guest_moves_Å": 2.4, "film's_largest_move_Å": 2.2, "lesser_sites_passed": 6}, {"top_eV": 2.03, "neighbours_at_the_top_Å": "O 2.33, O 2.36, O 2.37, O 2.63, O 2.87, O 2.88, O 3.10, O 3.16", "next_site_eV": 1.65, "neighbours_there_Å": "O 2.26, O 2.30, O 2.37, O 2.69, O 2.87, O 2.91, O 3.07", "guest_moves_Å": 0.5, "film's_largest_move_Å": 1.4}, {"top_eV": 1.97, "neighbours_at_the_top_Å": "O 2.31, O 2.33, O 2.38, O 2.78, O 3.00, O 3.04, O 3.06, O 3.07", "next_site_eV": 1.81, "neighbours_there_Å": "O 2.29, O 2.33, O 2.65, O 2.73, O 2.81, O 2.96", "guest_moves_Å": 1.4, "film's_largest_move_Å": 1.6, "lesser_sites_passed": 1}], "film's_bonds_changed_at_the_end": {"broken": {"Al–O": 13, "Hf–O": 3}, "made": {"Al–O": 12, "Hf–O": 2}}, "lasting_change_in_the_film_eV": 3.18}}, "cell 2": {"search": "8 paths that a learned potential proposed, 1229 pulls and 40 bands met 409 sites and 113 converged saddles, in 53,726 force calls, of which the last 7,213 gained little or nothing. It had gone on from a lower site that was found after it first ended.", "r²SCAN": {"lowest_site": {"film's_bonds_changed": {"broken": {"Al–O": 11, "Hf–O": 8}, "made": {"Al–O": 9, "Hf–O": 7}}, "neighbours_Å": "O 2.29, O 2.48, O 2.53, O 2.54, O 2.58, O 2.60, O 3.12", "guest's_Bader_charge_e": 1.63, "cell's_moment_μB": 0, "film's_strain_energy_eV": 2.14, "atoms_within_3.6_Å_of_the_guest_xyz": "O 1.00 -1.87 0.86; O -1.58 -0.42 -1.86; O 1.37 -1.13 -1.80; O -2.37 0.76 0.50; O 0.41 2.48 -0.54; O -0.34 1.73 1.90; O 1.79 0.15 2.55; Al -2.95 0.29 -1.10; Hf -1.51 2.77 0.60; O -1.97 -1.63 2.12; Al -2.73 -0.07 2.01; Hf 2.69 -2.15 -0.31; Al 0.47 -2.61 -2.40"}, "highest_top": {"distance_from_the_lowest_site_Å": 4.4, "film's_bonds_changed_since_then": {"broken": {"Al–O": 9, "Hf–O": 4}, "made": {"Al–O": 10, "Hf–O": 8}}, "neighbours_Å": "O 2.26, O 2.30, O 2.35, O 2.36, O 2.58, O 3.14", "guest's_Bader_charge_e": 1.56, "cell's_moment_μB": 0, "film's_strain_energy_eV": 4.18, "atoms_within_3.6_Å_of_the_guest_xyz": "O 0.81 -0.90 -1.90; O -0.53 -2.24 0.00; O -0.96 1.34 1.68; O 2.25 0.69 0.05; O 0.14 2.57 -0.23; Al -1.93 -0.07 2.07; Al 1.71 2.25 0.60; Al 0.97 -2.66 -0.97; O -3.01 0.50 0.59; Hf -2.09 2.31 0.30; O -1.60 1.90 -1.93; Al 2.01 0.18 -2.61; O -0.75 -0.96 3.14; Al -0.02 2.75 -2.06; Al -2.10 -2.71 0.49; O 1.25 1.75 -2.77; O 2.74 -2.13 -0.92"}, "hops": [{"top_eV": 1.37, "top_is": "the highest point of a pull or a band, as no saddle converged", "neighbours_at_the_top_Å": "O 2.26, O 2.38, O 2.48, O 2.53, O 2.54, O 2.59, O 2.75", "next_site_eV": 0.83, "neighbours_there_Å": "O 2.29, O 2.40, O 2.46, O 2.47, O 2.51, O 2.58, O 2.87, O 3.05", "guest_moves_Å": 1.6, "film's_largest_move_Å": 1.2, "lesser_sites_passed": 3}, {"top_eV": 1.35, "neighbours_at_the_top_Å": "O 2.41, O 2.44, O 2.46, O 2.47, O 2.56, O 2.56, O 2.97, O 2.98", "next_site_eV": 0.89, "neighbours_there_Å": "O 2.36, O 2.40, O 2.48, O 2.49, O 2.55, O 2.69, O 2.71", "guest_moves_Å": 0.3, "film's_largest_move_Å": 1.4, "lesser_sites_passed": 2}, {"top_eV": 4.16, "neighbours_at_the_top_Å": "O 2.26, O 2.30, O 2.35, O 2.36, O 2.58, O 3.14", "next_site_eV": 1.57, "neighbours_there_Å": "O 2.30, O 2.38, O 2.44, O 2.45, O 2.48, O 2.83, O 2.93, O 3.01", "guest_moves_Å": 6.1, "film's_largest_move_Å": 1.0, "lesser_sites_passed": 1}, {"top_eV": 2.18, "neighbours_at_the_top_Å": "O 2.22, O 2.31, O 2.37, O 2.73, O 2.79, O 2.85, O 2.94", "next_site_eV": 1.39, "neighbours_there_Å": "O 2.26, O 2.38, O 2.44, O 2.44, O 2.54, O 2.59, O 2.76, O 2.84", "guest_moves_Å": 1.7, "film's_largest_move_Å": 1.2, "lesser_sites_passed": 1}, {"top_eV": 2.28, "neighbours_at_the_top_Å": "O 2.27, O 2.42, O 2.44, O 2.44, O 2.56, O 2.62, O 2.70, O 2.77", "next_site_eV": 1.95, "neighbours_there_Å": "O 2.27, O 2.44, O 2.45, O 2.45, O 2.55, O 2.58, O 2.61, O 2.82", "guest_moves_Å": 0.0, "film's_largest_move_Å": 1.2, "lesser_sites_passed": 1}, {"top_eV": 4.01, "neighbours_at_the_top_Å": "O 2.22, O 2.29, O 2.37, O 2.41, O 2.54, O 2.73, O 3.00", "next_site_eV": 3.68, "neighbours_there_Å": "O 2.25, O 2.32, O 2.40, O 2.51, O 2.55, O 2.66, O 2.72, O 2.94", "guest_moves_Å": 3.5, "film's_largest_move_Å": 1.2, "lesser_sites_passed": 3}], "film's_bonds_changed_at_the_end": {"broken": {"Al–O": 12, "Hf–O": 7}, "made": {"Al–O": 11, "Hf–O": 7}}, "lasting_change_in_the_film_eV": 0.86}}}, "doubts": ["Some of these results are doubtful; see the notes after them."], "notes_on_the_results": {"doubts": ["In cell 1 the guest leaves the film damaged, so a lower way probably exists, which may be a collective one.", "In cell 2 the guest leaves the film damaged, so a lower way probably exists, which may be a collective one."]}, "run_times": ["further relaxations at one charge, in r²SCAN at the searches' cutoff, in our DFT code, 2 runs (113 atoms): 55 to 57 s each on one H100.", "a stretch of the search for hops, in r²SCAN at the searches' cutoff, in our DFT code, 9 runs (113 atoms): 333 to 1,628 s each on one H100.", "searches for saddles and their ends with a learned potential, and not DFT, 6 runs (113 atoms): 382 to 740 s each on one shared H100.", "saddles from proposed paths, in r²SCAN at the searches' cutoff, in our DFT code, 3 runs (113 atoms): 98 to 131 s each on one H100.", "bands that could complete a lower chain, in r²SCAN at the searches' cutoff, in our DFT code, 3 runs (113 atoms): 36 to 66 s each on one H100.", "single points in r²SCAN, with the search for lower states, in our DFT code, 9 runs (112 to 113 atoms): 156 to 490 s each on 8 vCPUs (AMD EPYC 9755).", "single points in r²SCAN, then r²SCAN+rVV10, then PBEsol, with the search for lower states, in our DFT code, 6 runs (113 atoms): 155 to 252 s each on 8 vCPUs (AMD EPYC 9755).", "single points in HSE06, then DD-PBE0, with the search for lower states, in our DFT code, 6 runs (113 atoms): 16 to 33 s each on one H100.", "relaxations of the film with the guest taken out, in r²SCAN at the searches' cutoff, in our DFT code, 3 runs (112 atoms): 336 to 580 s each on 4 vCPUs (AMD EPYC 9755)."]}